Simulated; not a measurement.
{"formula": "V6F13", "space_group": "P-1", "property": "magnetic ground state among collinear orders", "method": {"name": "r²SCAN+U (U = 1 eV on V)", "program": "dft", "known_error": "On oxides and halides with a U in our tests, it told rightly whether a magnet has a net moment or is an antiferromagnet in 158 of 184, missed measured ordered moments by 0.3 μB on average, and gave an order to 10 of 11 that really have none. Its competing phases and elements may have used any of our builds. Put on one zero, their energies agreed within 0.13 meV per atom in nine of ten, but about one magnetic run in fifty ended in another state."}, "notes": ["The moments are spins alone, and a site's is that within a sphere whose radius is about 0.4 of its atom's shortest bond.", "A label such as V1 counts that element's sites, in the structure's order.", "In our tests on five chlorides and bromides, the gap in r²SCAN with a U was up to 1.5 eV too narrow. We have tested no fluoride, whose gap may be several eV too narrow."], "caution": "Some of these results are doubtful; see the notes after them.", "structure": {"cell": {"a": 7.879, "b": 7.978, "c": 10.214, "alpha": 71.18, "beta": 75.88, "gamma": 62.35}, "sites": [["V", "2i", 0.0403, 0.0824, 0.2517], ["V", "2i", 0.1377, 0.2781, 0.5028], ["V", "2i", 0.2193, 0.4297, 0.0183], ["V", "2i", 0.2492, 0.4886, 0.731], ["V", "2i", 0.315, 0.6434, 0.2488], ["V", "2i", 0.4227, 0.8448, 0.4964], ["F", "2i", 0.0276, 0.7233, 0.6259], ["F", "2i", 0.0524, 0.4198, 0.8913], ["F", "2i", 0.1124, 0.5569, 0.3882], ["F", "2i", 0.1044, 0.8787, 0.1543], ["F", "2i", 0.1665, -0.003, 0.6117], ["F", "2i", 0.1803, 0.6791, 0.8556], ["F", "2i", 0.23, 0.1807, 0.1353], ["F", "2i", 0.2596, 0.8426, 0.3643], ["F", "2i", 0.3159, 0.2865, 0.6198], ["F", "2i", 0.3526, 0.4797, 0.1262], ["F", "2i", 0.3987, 0.1276, 0.3966], ["F", "2i", 0.45, 0.306, 0.8726], ["F", "2i", 0.4706, 0.567, 0.6219]], "relaxed_in": "r²SCAN+U (U = 1 eV on V)", "starting_structure": "a calculated one from the Materials Project"}, "values": {"magnetic_order": "ferrimagnetic", "kind_of_order_is_decided_in_this_method": false, "net_moment_μB_per_formula_unit": 5.0, "magnetisation_T": 0.22, "site_moments_μB": {"V1": 2.03, "V2": -2.26, "V3": 1.9, "V4": -2.24, "V5": 2.04, "V6": 2.27}, "list_of_orders": [{"order": "spins opposed in all of the V3–V4 pairs at 2.82 Å, none of the V1–V5 pairs at 3.16 Å, all of the V2–V2 pairs at 3.16 Å, half of the V2–V6 pairs at 3.18 Å, all of the V4–V6 pairs at 3.64 Å, none of the V3–V5 pairs at 3.69 Å, none of the V2–V5 pairs at 3.78 Å and all of the V3–V4 pairs at 3.84 Å", "energy_meV_per_magnetic_atom": -10.2}, {"order": "spins opposed in all of the V3–V4 pairs at 2.82 Å, none of the V1–V5 pairs at 3.16 Å, all of the V2–V2 pairs at 3.16 Å, all of the V2–V6 pairs at 3.18 Å, all of the V4–V6 pairs at 3.64 Å, none of the V3–V5 pairs at 3.69 Å, all of the V2–V5 pairs at 3.78 Å and none of the V3–V4 pairs at 3.84 Å", "energy_meV_per_magnetic_atom": -9.3}, {"order": "the ground state's order (spins opposed in all of the V3–V4 pairs at 2.82 Å, none of the V1–V5 pairs at 3.16 Å, none of the V2–V2 pairs at 3.16 Å, all of the V2–V6 pairs at 3.18 Å, all of the V4–V6 pairs at 3.64 Å, none of the V3–V5 pairs at 3.69 Å, all of the V2–V5 pairs at 3.78 Å and all of the V3–V4 pairs at 3.84 Å)", "energy_meV_per_magnetic_atom": -9.2}, {"order": "parallel spins", "energy_meV_per_magnetic_atom": 0}, {"order": "spins opposed in all of the V3–V4 pairs at 2.82 Å, none of the V1–V5 pairs at 3.16 Å, none of the V2–V2 pairs at 3.16 Å, half of the V2–V6 pairs at 3.18 Å, all of the V4–V6 pairs at 3.64 Å, all of the V3–V5 pairs at 3.69 Å, none of the V2–V5 pairs at 3.78 Å and none of the V3–V4 pairs at 3.84 Å", "energy_meV_per_magnetic_atom": 2.8}]}, "ground_state": {"method": "r²SCAN+U", "program": "dft", "energy_above_hull_meV_per_atom": 66}, "notes_on_the_results": {"notes": ["By their coarse meshes of k-points, the list's energies can be several meV off.", "The magnetic order is undecided, since the lowest states are too close to rank with confidence. One of them has opposed spins and no net moment, and the values are for another. Spins are opposed in all of the V3–V4 pairs at 2.79 Å and in all of the V4–V5 pairs at 3.13 Å. The pairs that F bridges at over 140° are V–F–V at 3.70 Å (143°), all parallel.", "No state is clearly lower than this one, of those found from 55 collinear starts. The list's distances and energies, per V, are from rougher runs with fewer k-points, on the structure relaxed from parallel spins. With the two compared states relaxed and with the full k-points, this state lies 13.8 meV per V below parallel spins. The list leaves out further states, from −8.8 up.", "The electrons with a U may settle in several states, and this is the lowest that a search found in this cell."]}}